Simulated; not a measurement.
{"material": "amorphous In₈₁Ge₁₉ oxide", "nominal_atomic_percent": {"Ge": 7.32, "In": 31.21, "O": 61.46}, "how_its_cells_were_made": "The learned potential PET-MAD-S 1.6 cooled 6 melts of about 102 atoms (starting temperature 3000 to 3500 K) at 67 to 77 K/ps, with its pressure corrected to DFT's, to 45% of their starting temperature, and then to 300 K in a few ps. VASP, in r²SCAN+rVV10 without spin, then relaxed each glass's atoms and volume at 0 K. Springs kept the hot anions from pairing. So fast a quench leaves more disorder than a real glass has, and the composition may really crystallise or unmix.", "cell": "Number 4 of 6. One cell's values scatter about the glass's.", "atoms_in_the_cell": {"Ge": 8, "In": 32, "O": 64}, "structure": {"method": "A learned potential's quench, last relaxed in r²SCAN+rVV10 by our DFT code.", "cubic_cell_side_angstrom": 11.097, "positions_angstrom": {"Ge": [[3.55, 5.5, 9.71], [4.63, 0.77, 0.87], [0.24, 8.22, 4.63], [5.59, 8.78, 3.44], [8.47, 0.62, 4.55], [4.62, 1.02, 7.52], [8.28, 3.37, 8.59], [9.66, 4.53, 2.43]], "In": [[1.44, 5.14, 3.69], [9.23, 6.97, 8.85], [4.87, 1.0, 4.29], [4.38, 8.66, 8.6], [1.82, 10.86, 6.69], [6.17, 5.87, 7.3], [7.22, 3.61, 4.33], [8.42, 7.17, 3.44], [2.06, 10.02, 10.97], [6.97, 10.95, 9.16], [2.32, 10.24, 3.16], [9.65, 5.49, 6.07], [5.61, 3.22, 10.08], [0.36, 2.21, 1.14], [6.68, 9.27, 6.11], [1.43, 4.74, 7.16], [7.89, 5.03, 0.05], [10.16, 10.44, 2.05], [9.74, 9.79, 6.94], [1.12, 7.72, 8.65], [4.13, 3.96, 5.1], [0.79, 2.11, 4.34], [3.4, 7.47, 5.71], [10.47, 2.06, 7.18], [7.23, 8.73, 0.25], [10.52, 7.51, 1.1], [8.01, 1.71, 1.13], [10.28, 10.85, 9.92], [2.31, 2.18, 9.65], [3.68, 7.3, 1.69], [4.32, 4.14, 1.82], [0.15, 4.64, 10.18]], "O": [[5.81, 9.33, 9.9], [2.98, 11.02, 4.92], [0.33, 9.01, 3.08], [2.67, 8.42, 9.85], [1.26, 1.79, 6.27], [3.7, 0.14, 10.67], [0.35, 4.43, 5.42], [7.06, 1.58, 4.93], [0.68, 3.28, 8.54], [5.86, 4.73, 0.51], [3.22, 5.42, 6.28], [3.0, 0.83, 8.16], [9.92, 1.4, 5.14], [8.62, 5.95, 1.77], [10.93, 6.69, 10.37], [11.01, 5.99, 2.52], [5.71, 1.49, 8.81], [3.93, 8.33, 3.83], [8.52, 10.1, 5.23], [5.99, 4.82, 5.51], [3.76, 3.79, 9.21], [2.58, 8.74, 7.23], [4.05, 0.33, 2.45], [5.26, 3.04, 3.45], [9.96, 4.01, 0.69], [8.51, 0.36, 2.82], [7.84, 9.65, 7.76], [5.19, 10.48, 7.23], [9.21, 4.75, 9.34], [4.26, 2.49, 0.55], [11.01, 6.31, 7.51], [8.37, 10.31, 10.53], [3.49, 5.65, 3.0], [0.83, 0.67, 2.67], [9.8, 7.49, 4.98], [5.68, 8.31, 1.75], [1.56, 7.09, 4.73], [5.93, 10.27, 4.27], [2.52, 3.31, 3.89], [3.36, 5.75, 0.34], [11.03, 3.4, 2.92], [10.99, 0.1, 7.92], [8.79, 1.64, 8.55], [7.65, 2.94, 10.51], [7.86, 7.01, 10.39], [2.61, 9.0, 1.56], [8.21, 3.3, 2.48], [9.87, 0.99, 0.64], [8.11, 6.62, 7.1], [4.57, 2.06, 6.11], [1.04, 0.73, 10.5], [6.67, 4.14, 8.43], [8.84, 8.63, 1.88], [0.38, 9.55, 5.77], [1.97, 5.75, 8.99], [10.39, 8.76, 8.67], [0.01, 9.47, 0.36], [4.78, 6.45, 8.92], [1.6, 3.46, 0.1], [6.34, 0.56, 0.68], [8.82, 5.07, 4.16], [9.01, 3.63, 6.91], [5.26, 7.78, 6.72], [6.72, 7.79, 4.36]]}}, "density": {"method": "The volume that VASP's r²SCAN+rVV10 gave after the learned potential's quench.", "known_error": "It was 4% from the measured density (root mean square) in 45 oxide glasses and dense films.", "g_per_cm3": 6.42}, "thermal_conductivity": {"method": "Calculated by the harmonic theory of Allen and Feldman, in r²SCAN+rVV10 without spin, by our plane-wave PAW DFT code. That relaxed the cell's atoms again at its volume, to 0.003 eV/Å, and found its force constants by perturbation theory, at 500 eV and Γ. They were interpolated to 4×4×4 wavevectors, with the long-ranged forces of the Born charges. A mode's diffusivity sums its couplings to the others by the heat flux, and we gave that sum's delta function a Gaussian's standard deviation of 0.97 meV, which is four spacings of the lower half of the modes. The modes have Bose–Einstein statistics, and the structure is frozen at every temperature. Anharmonicity, the long free paths of sound waves, any electrons' heat and a film's interfaces are left out.", "known_error": "It usually reads low, and it failed its check on films. For about 55 bulk oxide glasses at room temperature, it gave a median 0.8 of the measured value, and 0.65 to 1.1 for eight in ten. About a quarter of those were measured as diffusivities, which we multiplied by our own heat capacities. For 19 oxide and nitride films the median was 0.8 too, but that range was 0.5 to 1.6, and it predicted the changes between one laboratory's films no better than assuming none. In–Zn and In–Ga–Zn oxides read 0.45 to 0.75, and no oxide of Hf or Zr could be checked. Other temperatures are nearly unchecked, and the cold values can be much lower still, as Si₃N₄'s was at 100 K.", "cautions": ["Some of these results are doubtful; see the notes after them."], "at_300_k_w_per_m_k": 0.734, "along_x_y_and_z_at_300_k_w_per_m_k": [0.769, 0.716, 0.716], "by_temperature_w_per_m_k": {"100 K": 0.436, "150 K": 0.559, "200 K": 0.641, "250 K": 0.696, "300 K": 0.734, "400 K": 0.779, "500 K": 0.803, "600 K": 0.817}, "notes_on_the_results": {"cautions": ["In this cell, some interpolated modes away from Γ are imaginary, and are left out."]}}, "dielectric_response": {"method": "Perturbation theory in r²SCAN+rVV10 by our DFT code, on a shifted 2×2×2 mesh, with the ions' part from the harmonic modes at Γ. One soft mode can dominate that part in a cell.", "known_error": "These weren't themselves checked against measurements. In 356 oxide cells both constants were a median 2% above those of a method in VASP, whose static constant erred by about 25% against measured oxides. That one was 1.6 to 1.8 times too high for five of nine films with much La or Zr, and only 0.4 to 0.6 of the four highest measured constants, those of Nb₂O₅, SrTa₂O₆, LaLuO₃ and a bismuth borate.", "electronic_dielectric_constant": 4.19, "static_dielectric_constant": 18.9, "mean_born_charges_e": {"Ge": 3.44, "In": 3.29, "O": -2.07}}, "run_times": ["r²SCAN+rVV10 relaxation, perturbation theory with a field and Allen–Feldman sums in our DFT code (104 atoms): 735 s on 16 vCPUs (AMD EPYC)."]}